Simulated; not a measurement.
{"molecule": "Ta(SiH3)Cl4", "what": "How tetrachloro(silyl)tantalum ionises, takes up an electron and breaks into ions, in the gas", "formula": "H3Cl4SiTa", "ligands": {"SiH3": "silyl"}, "about": "Each species is calculated as one molecule in vacuum, in its lowest form found. Molecules are chosen to fill series, and some have never been made.", "series": ["The ions of TaCl4X, in the gas", "Ions by the loss of X from TaCl4X, in the gas", "Ions by the loss of Cl from TaCl4X, in the gas"], "method": {"program": "PySCF 2.15.1, with density fitting. Our own code converges most of its orbitals, by direct minimisation, moves the atoms, and does some of its sums in a faster order.", "structures": "Relaxed in ωB97X-D3(BJ) and def2-TZVP (def2-SVP on C and H past 12 atoms), with core potentials beyond Kr, and with diffuse s and p functions for an anion. Differences of its forces gave the harmonic vibrations. Hirshfeld's charges and spins rest on spherical, spin-restricted Hartree–Fock atoms in their ground configurations, with fractional fillings.", "search": "A neutral's shapes, conformers and spins were searched with the learned potential OrbMol-v2, and then with DFT. Each ion was relaxed in its likely spins, first in def2-SVP, from the neutral's structure, from forms that the potential proposed and, with up to 8 atoms, from stretched and bent ones. It's the lowest form that any start reached, even if its bonds changed. Other isomers weren't searched for, and may lie lower.", "energies": "Differences of single points on those structures, with all electrons and scalar relativity (X2C), in x2c-TZVPPall with diffuse s, p and d functions (on H, x2c-TZVPall with a diffuse s). Each electronic state is the lowest found in ωB97X-D3(BJ), and the other methods start from it. Open shells are unrestricted, and so is a singlet where that was found to lower it. The main method is ωB97M-V, whose VV10 term is added after convergence, and B2GP-PLYP is a double hybrid. Each species has the spin that is lowest in ωB97M-V, unless all three other functionals put another lower. PBE0, and r²SCAN more so, tend to spread a hole or an extra electron too widely, which makes such ions too stable. An anion counts only if it holds its electron, in ωB97M-V and at its own structure, since the energy of one that doesn't depends on the basis.", "CCSD(T)": "On BHandHLYP's determinant of the same state, in x2c-QZVPPall with diffuse s to f functions (on H, x2c-TZVPPall with diffuse s and p). The empty orbitals are cut to the natural ones with fillings over about 10⁻⁴, and MP2 adds the rest. The valence is correlated, with the outer core of groups 1 to 12 and the filled d shell of groups 13 and 14. It isn't extrapolated to a complete basis.", "shared_terms": "Every method's value includes the same spin–orbit shift, from two-component X2C with Boettger's screening, in a split-valence basis, with 30% exact and 70% non-collinear Slater exchange, whose spin part is scaled where a transition metal's spin would otherwise change. In tests that scaling itself lowered a state by up to 0.14 eV (2% of an ionisation energy), and which states had it isn't recorded. The shift can also miss much of a degenerate level's lowering, which matters most in small radicals of heavy metals. Adiabatic values and thresholds are for 0 K, with the same unscaled zero-point energies. Vertical ones have none. An affinity is positive where the anion lies below the neutral.", "neutrals_whose_search_was_refined_in_PBE0-D3(BJ)_in_dft": ["Ta(SiH3)Cl4", "TaCl4", "SiH3", "Ta(SiH3)Cl3"]}, "checks_against_measurements": ["On 24 measured vertical ionisation energies of transition metals' compounds (d⁰ and d¹⁰ halides and oxides, metallocenes and two carbonyls), ωB97M-V is off by a mean of 0.22 eV (2.3%), which passes the limit of 5% that was set beforehand, as do its trends. It had no case like this one, so this counts as unchecked.", "On 23 measured adiabatic ionisation energies of transition metals' compounds (small oxides, carbonyls, Cp compounds and three monofluorides), ωB97M-V is off by a mean of 0.22 eV (2.9%), which passes the limit of 5% that was set beforehand, as do its trends. It had no case like this one, so this counts as unchecked.", "On 36 measured adiabatic electron affinities of transition metals' compounds (mostly oxides and carbonyls, with only two halides), ωB97M-V is off by a mean of 0.20 eV (9.8%), which passes the limit of 12% that was set beforehand, as do its trends. It had no case like this one, so this counts as unchecked.", "On 14 measured vertical detachment energies (two thirds of them of metal halides' closed-shell anions), ωB97M-V is off by a mean of 0.13 eV (2.7%), but that is too few to judge. It gave no value for 1 more. Its mean signed error is -2.0%, and its largest is 0.22 eV. Its differences between related molecules are 17% off, and 5 of the 5 that are clearly not zero have the right sign. The other methods' mean errors are PBE0-D3(BJ) 11.1% on 14, r²SCAN-D4 15.0% on 14, B2GP-PLYP-D3(BJ) 5.4% on 14, CCSD(T) 1.2% on 14.", "On 16 measured thresholds of dissociative ionisation (of halomethanes, three hydrides and three carbonyls), ωB97M-V is off by a mean of 0.25 eV (2.1%), which passes the limit of 3% that was set beforehand, as do its trends. It had no case like this one, so this counts as unchecked.", "Vertical affinities and the other thresholds have no check of their own."], "check_of_the_search": "120 of these molecules, of up to 25 atoms, were drawn at random and calculated again from other starts, with twice the search. Of 63 main-group ones, 59 kept their ionisation energies and adiabatic affinity within 0.05 eV (about 0.5% of an ionisation energy), and in 1 a value changed by over 0.2 eV or only one search found the ion. Of 57 with a transition metal, 54 kept their ionisation energies and adiabatic affinity within 0.05 eV (about 0.5% of an ionisation energy), and in none a value changed by over 0.2 eV or only one search found the ion.", "check_in_a_second_code": "Psi4 1.11 repeated ωB97M-V's single points for 56 small molecules drawn at random, from its own first guess and with no search for the electronic state. Of 99 adiabatic ionisation energies and affinities, 88 agree within 0.02 eV (about 0.2% of an ionisation energy, or 1% of an affinity), and 9 differ by over 0.1 eV. In 8 of those Psi4's total energies are the higher, as they would be if it stopped in a higher state. The median difference is 0.3 meV. ", "doubts": ["Some of these results are doubtful; see the notes after them."], "ionisation": {"vertical_ionisation_energy": {"eV": {"ωB97M-V": 9.61, "PBE0-D3(BJ)": 9.4, "r²SCAN-D4": 9.27, "B2GP-PLYP-D3(BJ)": 9.48, "CCSD(T)": 9.58}, "agreement": "They agree on its sign, and span 0.34 eV (4% of ωB97M-V's).", "of_which_eV": {"spin–orbit": 0.0}}, "adiabatic_ionisation_energy": {"the_ion_is": "rearranged", "eV": {"ωB97M-V": 7.87, "PBE0-D3(BJ)": 8.02, "r²SCAN-D4": 8.08, "B2GP-PLYP-D3(BJ)": 8.08, "CCSD(T)": 8.03}, "agreement": "They agree on its sign, and span 0.21 eV (3% of ωB97M-V's).", "of_which_eV": {"zero-point": 0.03, "spin–orbit": -0.03}}, "the_ion's_relaxation_from_the_neutral's_structure_in_ωB97M-V_eV": -1.74, "the_orbital_that_is_emptied_in_ωB97M-V": {"percent_on": {"Si 3p": 31, "Ta 5d": 27, "Cl 3p": 26, "H 1s": 7, "beyond the free atoms' filled and partly filled shells": 5}, "rms_radius_Å": 2.0, "without_that_electron_it_is_a": "doublet"}, "notes": ["Ta(SiH3)Cl4⁺ has 1 new Si–Cl contact at a bonding distance (2.21 Å).", "A spectrum is unlikely to show the adiabatic value, since that form is so unlike the neutral, and a barrier may lie between them.", "In the search's def2-SVP, the lowest form with the neutral's bonds is a doublet 0.7 eV higher, which may not be a minimum."]}, "attachment": {"vertical_electron_affinity": {"eV": {"ωB97M-V": 2.05, "PBE0-D3(BJ)": 1.92, "r²SCAN-D4": 1.78, "B2GP-PLYP-D3(BJ)": 1.82, "CCSD(T)": 1.92}, "agreement": "They agree on its sign, and span 0.27 eV (13% of ωB97M-V's).", "of_which_eV": {"spin–orbit": 0.11}}, "adiabatic_electron_affinity": {"eV": {"ωB97M-V": 2.5, "PBE0-D3(BJ)": 2.32, "r²SCAN-D4": 2.23, "B2GP-PLYP-D3(BJ)": 2.27, "CCSD(T)": 2.4}, "agreement": "They agree on its sign, and span 0.27 eV (11% of ωB97M-V's).", "of_which_eV": {"zero-point": 0.05, "spin–orbit": 0.04}}, "anion's_vertical_detachment_energy": {"eV": {"ωB97M-V": 2.93, "PBE0-D3(BJ)": 2.75, "r²SCAN-D4": 2.61, "B2GP-PLYP-D3(BJ)": 2.68, "CCSD(T)": 2.78}, "agreement": "They agree on its sign, and span 0.32 eV (11% of ωB97M-V's).", "of_which_eV": {"spin–orbit": 0.06}}, "the_ion's_relaxation_from_the_neutral's_structure_in_ωB97M-V_eV": -0.47, "the_extra_electron's_orbital_in_the_relaxed_anion_in_ωB97M-V": {"percent_on": {"Ta 5d": 73, "Cl 3p": 20, "beyond the free atoms' filled and partly filled shells": 6}, "rms_radius_Å": 1.7, "without_that_electron_it_is_a": "singlet"}}, "breaking": {"a_threshold_is": "The least energy that an electron has to bring, for two parts at rest in their lowest forms. An ion can appear later than that, since no barrier or rate of breaking is calculated, and attachment happens only at the molecule's resonances, which aren't calculated either. A negative threshold means that the step gives out energy. To break a bond into neutrals or an ion pair, an electron usually has to excite the molecule first, which can take several eV more than the energy given. Only the breaks that are listed were calculated, and another, such as one within a ligand or the loss of H2 or HX, may need less.", "breaks": [{"parts": [{"species": "TaCl4", "name": "tantalum tetrachloride", "spins": {"TaCl4": "doublet", "TaCl4⁺": "singlet", "TaCl4⁻": "triplet"}, "in_ωB97M-V_eV": {"adiabatic ionisation energy": 7.26, "adiabatic electron affinity": 1.92}}, {"species": "SiH3", "name": "silyl radical", "spins": {"SiH3": "doublet", "SiH3⁺": "singlet", "SiH3⁻": "singlet"}, "in_ωB97M-V_eV": {"adiabatic ionisation energy": 7.97, "adiabatic electron affinity": 1.45}}], "thresholds": [{"bond dissociation energy at 0 K": "Ta(SiH3)Cl4 → TaCl4 + SiH3", "eV": {"ωB97M-V": 1.85, "PBE0-D3(BJ)": 1.89, "r²SCAN-D4": 1.83, "B2GP-PLYP-D3(BJ)": 2.05, "CCSD(T)": 1.92}, "agreement": "They agree on its sign, and span 0.22 eV (12% of ωB97M-V's).", "of_which_eV": {"zero-point": -0.11, "spin–orbit": -0.02}}, {"dissociative ionisation": "e⁻ + Ta(SiH3)Cl4 → TaCl4⁺ + SiH3 + 2 e⁻", "eV": {"ωB97M-V": 9.11, "PBE0-D3(BJ)": 9.02, "r²SCAN-D4": 8.85, "B2GP-PLYP-D3(BJ)": 9.07, "CCSD(T)": 9.05}, "agreement": "They agree on its sign, and span 0.26 eV (3% of ωB97M-V's).", "of_which_eV": {"zero-point": -0.09, "spin–orbit": 0.0}, "dissociation_energy_of_Ta(SiH3)Cl4⁺_into_these_in_ωB97M-V_eV": 1.24}, {"dissociative ionisation": "e⁻ + Ta(SiH3)Cl4 → TaCl4 + SiH3⁺ + 2 e⁻", "eV": {"ωB97M-V": 9.83, "PBE0-D3(BJ)": 10.11, "r²SCAN-D4": 10.17, "B2GP-PLYP-D3(BJ)": 10.06, "CCSD(T)": 10.01}, "agreement": "They agree on its sign, and span 0.34 eV (3% of ωB97M-V's).", "of_which_eV": {"zero-point": -0.09, "spin–orbit": -0.02}, "dissociation_energy_of_Ta(SiH3)Cl4⁺_into_these_in_ωB97M-V_eV": 1.96}, {"dissociative attachment": "e⁻ + Ta(SiH3)Cl4 → TaCl4⁻ + SiH3", "eV": {"ωB97M-V": -0.07, "PBE0-D3(BJ)": 0.1, "r²SCAN-D4": 0.13, "B2GP-PLYP-D3(BJ)": 0.3, "CCSD(T)": 0.09}, "agreement": "They disagree on its sign, and span 0.37 eV (529% of ωB97M-V's).", "of_which_eV": {"zero-point": -0.14, "spin–orbit": -0.04}, "dissociation_energy_of_Ta(SiH3)Cl4⁻_into_these_in_ωB97M-V_eV": 2.43}, {"dissociative attachment": "e⁻ + Ta(SiH3)Cl4 → TaCl4 + SiH3⁻", "eV": {"ωB97M-V": 0.41, "PBE0-D3(BJ)": 0.58, "r²SCAN-D4": 0.56, "B2GP-PLYP-D3(BJ)": 0.8, "CCSD(T)": 0.54}, "agreement": "They agree on its sign, and span 0.39 eV (95% of ωB97M-V's).", "of_which_eV": {"zero-point": -0.16, "spin–orbit": -0.02}, "dissociation_energy_of_Ta(SiH3)Cl4⁻_into_these_in_ωB97M-V_eV": 2.91}, {"ion pair": "e⁻ + Ta(SiH3)Cl4 → TaCl4⁺ + SiH3⁻ + e⁻", "eV": {"ωB97M-V": 7.66, "PBE0-D3(BJ)": 7.71, "r²SCAN-D4": 7.58, "B2GP-PLYP-D3(BJ)": 7.83, "CCSD(T)": 7.68}, "agreement": "They agree on its sign, and span 0.25 eV (3% of ωB97M-V's).", "of_which_eV": {"zero-point": -0.14, "spin–orbit": 0.0}}]}, {"parts": [{"species": "Ta(SiH3)Cl3", "name": "trichloro(silyl)tantalum", "spins": {"Ta(SiH3)Cl3": "doublet", "Ta(SiH3)Cl3⁺": "singlet", "Ta(SiH3)Cl3⁻": "triplet"}, "in_ωB97M-V_eV": {"adiabatic ionisation energy": 7.19, "adiabatic electron affinity": 2.11}}, {"species": "Cl", "name": "chlorine atom", "spins": {"Cl": "doublet", "Cl⁺": "triplet", "Cl⁻": "singlet"}, "in_ωB97M-V_eV": {"adiabatic ionisation energy": 12.99, "adiabatic electron affinity": 3.59}}], "thresholds": [{"bond dissociation energy at 0 K": "Ta(SiH3)Cl4 → Ta(SiH3)Cl3 + Cl", "eV": {"ωB97M-V": 3.8, "PBE0-D3(BJ)": 3.88, "r²SCAN-D4": 3.98, "B2GP-PLYP-D3(BJ)": 3.97, "CCSD(T)": 3.85}, "agreement": "They agree on its sign, and span 0.18 eV (5% of ωB97M-V's).", "of_which_eV": {"zero-point": -0.07, "spin–orbit": -0.07}}, {"dissociative ionisation": "e⁻ + Ta(SiH3)Cl4 → Ta(SiH3)Cl3⁺ + Cl + 2 e⁻", "eV": {"ωB97M-V": 10.99, "PBE0-D3(BJ)": 10.99, "r²SCAN-D4": 11.03, "B2GP-PLYP-D3(BJ)": 10.98, "CCSD(T)": 10.96}, "agreement": "They agree on its sign, and span 0.07 eV (1% of ωB97M-V's).", "of_which_eV": {"zero-point": -0.04, "spin–orbit": -0.05}, "dissociation_energy_of_Ta(SiH3)Cl4⁺_into_these_in_ωB97M-V_eV": 3.12}, {"dissociative ionisation": "e⁻ + Ta(SiH3)Cl4 → Ta(SiH3)Cl3 + Cl⁺ + 2 e⁻", "eV": {"ωB97M-V": 16.78, "PBE0-D3(BJ)": 16.85, "r²SCAN-D4": 17.01, "B2GP-PLYP-D3(BJ)": 16.86, "CCSD(T)": 16.76}, "agreement": "They agree on its sign, and span 0.25 eV (1% of ωB97M-V's).", "of_which_eV": {"zero-point": -0.07, "spin–orbit": -0.04}, "dissociation_energy_of_Ta(SiH3)Cl4⁺_into_these_in_ωB97M-V_eV": 8.91}, {"dissociative attachment": "e⁻ + Ta(SiH3)Cl4 → Ta(SiH3)Cl3⁻ + Cl", "eV": {"ωB97M-V": 1.69, "PBE0-D3(BJ)": 1.85, "r²SCAN-D4": 1.99, "B2GP-PLYP-D3(BJ)": 2.04, "CCSD(T)": 1.81}, "agreement": "They agree on its sign, and span 0.35 eV (21% of ωB97M-V's).", "of_which_eV": {"zero-point": -0.1, "spin–orbit": -0.05}, "dissociation_energy_of_Ta(SiH3)Cl4⁻_into_these_in_ωB97M-V_eV": 4.19}, {"dissociative attachment": "e⁻ + Ta(SiH3)Cl4 → Ta(SiH3)Cl3 + Cl⁻", "eV": {"ωB97M-V": 0.21, "PBE0-D3(BJ)": 0.36, "r²SCAN-D4": 0.41, "B2GP-PLYP-D3(BJ)": 0.46, "CCSD(T)": 0.33}, "agreement": "They agree on its sign, and span 0.25 eV (119% of ωB97M-V's).", "of_which_eV": {"zero-point": -0.07, "spin–orbit": -0.03}, "dissociation_energy_of_Ta(SiH3)Cl4⁻_into_these_in_ωB97M-V_eV": 2.71}, {"ion pair": "e⁻ + Ta(SiH3)Cl4 → Ta(SiH3)Cl3⁺ + Cl⁻ + e⁻", "eV": {"ωB97M-V": 7.4, "PBE0-D3(BJ)": 7.47, "r²SCAN-D4": 7.46, "B2GP-PLYP-D3(BJ)": 7.48, "CCSD(T)": 7.44}, "agreement": "They agree on its sign, and span 0.08 eV (1% of ωB97M-V's).", "of_which_eV": {"zero-point": -0.04, "spin–orbit": -0.01}}]}], "notes": ["In ωB97M-V the lowest dissociative ionisation here is e⁻ + Ta(SiH3)Cl4 → TaCl4⁺ + SiH3 + 2 e⁻, at 9.11 eV. It's the lowest in the other methods too.", "In ωB97M-V the lowest dissociative attachment here is e⁻ + Ta(SiH3)Cl4 → TaCl4⁻ + SiH3, at -0.07 eV. It's the lowest in the other methods too."]}, "structures": [{"species": "Ta(SiH3)Cl4", "spin": "singlet", "in_ωB97X-D3(BJ)": {"parts": [{"part": "Ta", "count": 1, "Hirshfeld_charge_e": 0.51}, {"part": "SiH3", "count": 1, "distances_Å": {"Ta–Si": 2.604}, "Hirshfeld_charge_e": -0.06}, {"part": "Cl", "count": 2, "distances_Å": {"Ta–Cl": 2.299}, "Hirshfeld_charge_e": -0.12}, {"part": "Cl", "count": 1, "distances_Å": {"Ta–Cl": 2.277}, "Hirshfeld_charge_e": -0.12}, {"part": "Cl", "count": 1, "distances_Å": {"Ta–Cl": 2.263}, "Hirshfeld_charge_e": -0.1}], "angles_degrees": {"Cl–Ta–Cl": [93, 96, 127, 159], "Cl–Ta–Si": [79, 80, 116, 117]}, "zero_point_energy_eV": 0.83, "atoms_Å": "Ta 0.000 0.000 0.000; Si -0.357 -0.071 -2.578; H -1.521 -0.876 -3.011; H -0.427 1.270 -3.202; H 0.895 -0.749 -3.014; Cl -1.173 -1.968 -0.190; Cl 1.862 -1.028 0.812; Cl 1.157 1.878 -0.654; Cl -1.571 1.097 1.203"}}, {"species": "Ta(SiH3)Cl4⁺", "spin": "doublet", "⟨S²⟩_in_ωB97M-V": 0.75, "starts_relaxed": {"by the learned potential": 20, "by DFT": 4}, "in_ωB97X-D3(BJ)": {"parts": [{"part": "Ta", "count": 1, "Hirshfeld_charge_e": 0.63, "Hirshfeld_spin": 0.78}, {"part": "SiH3", "count": 1, "distances_Å": {"Ta–Si": 3.887}, "Hirshfeld_charge_e": 0.36, "Hirshfeld_spin": 0.03}, {"part": "Cl", "count": 1, "distances_Å": {"Ta–Cl": 2.422}, "Hirshfeld_charge_e": 0.07, "Hirshfeld_spin": 0.05}, {"part": "Cl", "count": 2, "distances_Å": {"Ta–Cl": 2.223}, "Hirshfeld_charge_e": 0.0, "Hirshfeld_spin": 0.01}, {"part": "Cl", "count": 1, "distances_Å": {"Ta–Cl": 2.272}, "Hirshfeld_charge_e": -0.07, "Hirshfeld_spin": 0.11}], "angles_degrees": {"Cl–Ta–Cl": [90, 111, 112, 119], "Cl–Ta–Si": [31, 59, 118, 121]}, "zero_point_energy_eV": 0.863, "atoms_Å": "Ta 0.000 0.000 0.000; Si -0.959 -0.399 -3.746; H -1.708 -1.424 -4.483; H -1.623 0.901 -3.623; H 0.488 -0.385 -3.981; Cl -1.144 -1.267 -1.718; Cl 1.757 -1.123 0.770; Cl 0.629 1.550 -1.538; Cl -1.430 0.880 1.456"}}, {"species": "Ta(SiH3)Cl4⁻", "spin": "doublet", "⟨S²⟩_in_ωB97M-V": 0.75, "starts_relaxed": {"by the learned potential": 20, "by DFT": 3}, "in_ωB97X-D3(BJ)": {"parts": [{"part": "Ta", "count": 1, "Hirshfeld_charge_e": 0.34, "Hirshfeld_spin": 0.78}, {"part": "SiH3", "count": 1, "distances_Å": {"Ta–Si": 2.579}, "Hirshfeld_charge_e": -0.25, "Hirshfeld_spin": 0.04}, {"part": "Cl", "count": 2, "distances_Å": {"Ta–Cl": 2.404}, "Hirshfeld_charge_e": -0.32, "Hirshfeld_spin": 0.08}, {"part": "Cl", "count": 2, "distances_Å": {"Ta–Cl": 2.334}, "Hirshfeld_charge_e": -0.23, "Hirshfeld_spin": 0.01}], "angles_degrees": {"Cl–Ta–Cl": [90, 91, 139, 179], "Cl–Ta–Si": [87, 91, 110, 111]}, "zero_point_energy_eV": 0.783, "atoms_Å": "Ta 0.000 0.000 0.000; Si -0.314 -0.081 -2.559; H -1.319 -1.048 -3.100; H -0.681 1.239 -3.160; H 0.982 -0.462 -3.206; Cl -1.348 -1.970 0.283; Cl 1.901 -1.195 0.636; Cl 1.352 1.963 -0.334; Cl -1.681 1.293 0.965"}}], "notes_on_the_results": {"doubts": ["The singlet of TaCl4⁻ lies too close to its triplet to be sure of its spin."]}, "run_times": ["ωB97X-D3(BJ) relaxations of a neutral species, with its vibrations, and its single points in four functionals and with spin–orbit coupling, and its ions at that structure, its Hartree–Fock orbitals and its dipole in small fields, in PySCF, 3 runs (5 to 9 atoms): 790 to 1,193 s each on 8 vCPUs (AMD EPYC, Intel Xeon).", "CCSD(T) in a quadruple-zeta basis, in PySCF, 6 runs (9 atoms): 597 to 5,761 s each on 32 vCPUs (AMD EPYC, Intel Xeon).", "search over the ions' shapes, conformers and spins, with the learned potential OrbMol-v2, 4 runs (4 to 9 atoms): 14 to 27 s each on 4 vCPUs (AMD EPYC).", "ωB97X-D3(BJ) relaxations of a cation, with its vibrations, and its single points in four functionals and with spin–orbit coupling, in PySCF, 3 runs (5 to 9 atoms): 286 to 1,275 s each on 8 vCPUs (AMD EPYC).", "ωB97X-D3(BJ) relaxations of an anion, with its vibrations, and its single points in four functionals and with spin–orbit coupling, in PySCF, 3 runs (5 to 9 atoms): 1,109 to 1,392 s each on 8 vCPUs (AMD EPYC).", "CCSD(T) in a quadruple-zeta basis, in PySCF, 12 runs (5 to 8 atoms): 316 to 4,240 s each on 16 vCPUs (AMD EPYC, Intel Xeon).", "ωB97X-D3(BJ) relaxations of a neutral species, with its vibrations, and its single points in four functionals and with spin–orbit coupling, and its ions at that structure, its Hartree–Fock orbitals and its dipole in small fields, in PySCF, 2 runs (1 to 4 atoms): 20 to 38 s each on 4 vCPUs (AMD EPYC, Intel Xeon).", "CCSD(T) in a quadruple-zeta basis, in PySCF, 6 runs (1 to 4 atoms): 6 to 25 s each on 4 vCPUs (AMD EPYC).", "ωB97X-D3(BJ) relaxations of a cation, with its vibrations, and its single points in four functionals and with spin–orbit coupling, in PySCF, 2 runs (1 to 4 atoms): 14 to 35 s each on 4 vCPUs (AMD EPYC).", "ωB97X-D3(BJ) relaxations of an anion, with its vibrations, and its single points in four functionals and with spin–orbit coupling, in PySCF, 2 runs (1 to 4 atoms): 13 to 55 s each on 4 vCPUs (AMD EPYC)."]}